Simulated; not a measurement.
{"formula": "YPd2B2C", "space_group": "I4/mmm", "property": "electric field gradients and quadrupole couplings", "method": {"name": "r²SCAN", "program": "dft", "known_error": "In our tests on 74 crystals, 83 quadrupole couplings of various elements lay typically 10% from the measured ones, and within 25% four times in five, though small ones can be far off."}, "notes": ["The gradients are for atoms at rest. Vzz is the tensor's principal value of largest size. A coupling is the size of eQVzz/h, for the isotope's tabulated quadrupole moment Q (Stone, IAEA, INDC(NDS)-0833, 2021)."], "caution": "Some of these results are doubtful; see the notes after them.", "structure": {"cell": {"a": 3.751, "c": 10.8}, "sites": [["Y", "2a", 0, 0, 0], ["Pd", "4d", 0, 0.5, 0.25], ["B", "4e", 0, 0, 0.364], ["C", "2b", 0, 0, 0.5]], "relaxed_in": "r²SCAN", "starting_structure": "a calculated one from the Materials Cloud three-dimensional crystals database, as copied in the data set Massive Atomic Diversity"}, "values": {"sites": {"Y": {"Vzz_1e21_V_per_m2": 1.17, "asymmetry": 0.0}, "Pd": {"Vzz_1e21_V_per_m2": null}, "B": {"Vzz_1e21_V_per_m2": -1.89, "asymmetry": 0.0, "Vzz_axis": "along c (towards a neighbouring C)", "isotope": "11B", "quadrupole_coupling_size_MHz": 1.86, "highest_NQR_line_MHz": 0.929}, "C": {"Vzz_1e21_V_per_m2": -2.94, "asymmetry": 0.0}}}, "ground_state": {"method": "r²SCAN", "program": "dft", "energy_above_hull_meV_per_atom": 64, "magnetic_order": "none"}, "notes_on_the_results": {"notes": ["In 10²¹ V/m², Vzz comes out as +9.26 (asymmetry 0.00) at Pd. That isn't given as a value, since it's what is left of large parts that cancel, on which our codes have disagreed.", "By Löwdin's projections, B's p orbital along the axis of Vzz holds 0.95 electrons, and the two across it 0.80 each on average. These counts move charge from anions to cations, so they compare only between sites with like neighbours, and to about 0.03 electron. So small an imbalance says little about the gradient.", "At Y and C, a coarser mesh of k-points may change the gradient by up to a quarter, or by 0.04 × 10²¹ V/m² where it is small."]}, "run_times": {"this_property": ["r²SCAN single point with electric field gradients (6 atoms, 6,561 k-points): 5 s on 16 vCPUs (AMD EPYC).", "r²SCAN single point with electric field gradients (6 atoms, 2,304 k-points): 15 s on 4 vCPUs (Intel Xeon).", "r²SCAN single point (6 atoms, 1,125 k-points): 9 s on 4 vCPUs (Intel Xeon).", "Together these used 2.9 vCPU-minutes."]}}